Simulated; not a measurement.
{"formula": "Ca2NiIrO6", "space_group": "C2/m", "property": "orbital make-up of the electronic states", "method": {"name": "r²SCAN+U (U = 2.4 eV on Ni), with Löwdin's projections of the states", "program": "our DFT code", "known_error": "In our tests on eleven compounds of Cr to Ni, VASP's U, which acts on other orbitals than our DFT code's, gave the d states 1 to 9 points more of the valence edge, in one made the lowest empty state another band's, and moved the d states' centre up by up to 0.4 eV and the anion's p down by up to 0.6 in the five where those were compared, while another choice of orbitals often changes a share by 10 to 60% of itself."}, "notes": ["Our DFT code projects the states on free atoms' orbitals, made orthogonal by Löwdin's method, and our own script averages over energy, so counts and shares are approximate.", "A shell's centre is the mean energy of the middle 80% of its filled states, over all its element's atoms, and its marks are the means around their 10% and 90% points. Its count includes its share of the bonds, so a formally empty shell has one too.", "What a shell has below the lowest energy that is counted, as in the 2s bands of N, O and F, is left out, so its count can be short.", "Energies are from the valence-band top, and states are counted down to −12 eV. A shell may have gaps between its marks, so its centre is a mean and needn't be a level. Weight in a distant band can pull a mark far out, and the centre too.", "The U lowers the filled states of the shell that it acts on and raises the empty ones, so these figures depend on its size.", "The shares of the highest filled and the lowest empty state are means over any states that are degenerate with them. Those within 0.3 eV can differ, since a flatter band nearby can outweigh that state.", "The rest of the states lies in shells that aren't named, such as most elements' outer s, or in no orbital, as between the atoms. Most metals' empty p shells aren't projected on, so their neighbours' counts and shares take in part of that weight.", "The empty d shell of Ca is projected on for the shares, and not for the counts.", "The d shell of Ca is wide enough to take in part of the neighbours' states, so its weight in the filled states can be too high.", "These states are calculated without spin–orbit coupling, which would split Ir 5d.", "The remaining notes are on the crystal's structure and ground state.", "With spin–orbit coupling a gap in r²SCAN+U is usually too narrow, so it needn't be nearer the real one than the gap without.", "The magnetic orders were compared without spin–orbit coupling, which is strong on Ir, and can change which is lowest.", "r²SCAN+U can choose the wrong magnetic order, or give one to a crystal that really has none."], "caution": "The crystal's structure or ground state is in some doubt; see the notes after the results.", "structure": {"cell": {"a": 9.39, "b": 5.426, "c": 5.494, "beta": 125.26}, "sites": [["Ca", "4i", 0.2498, 0, 0.7338], ["Ni", "2a", 0, 0, 0], ["Ir", "2d", 0, 0.5, 0.5], ["O", "4i", 0.2593, 0, 0.1606], ["O", "8j", 0.0548, 0.254, 0.3132]], "relaxed_in": "r²SCAN+U (U = 2.4 eV on Ni)", "starting_structure": "a calculated one from the Alexandria database"}, "values": {"filled_shells": {"Ni 3d": {"electrons_per_atom": 8.1, "centre_eV": -3.1, "lower_mark_eV": -5.6, "upper_mark_eV": -1.1}, "Ir 5d": {"electrons_per_atom": 6.1, "centre_eV": -5.18, "lower_mark_eV": -7.0, "upper_mark_eV": -0.4}, "O 2p": {"electrons_per_atom": 5.1, "centre_eV": -3.06, "lower_mark_eV": -6.4, "upper_mark_eV": -0.9}}, "shares_within_0.3_eV_of_the_valence_band_top_percent": {"O 2p": 60, "Ir 5d": 31, "Ni 3d": 4, "Ca 3d": 2, "the rest": 2}, "shares_within_0.3_eV_of_the_conduction_band_bottom_percent": {"Ir 5d": 49, "O 2p": 41, "Ca 3d": 3, "Ni 3d": 3, "the rest": 3}, "shares_of_the_highest_filled_state_percent": {"O 2p": 64, "Ir 5d": 28, "Ni 3d": 5, "Ca 3d": 1, "the rest": 2}, "shares_of_the_lowest_empty_state_percent": {"Ir 5d": 53, "O 2p": 34, "Ca 3d": 5, "Ni 3d": 4, "the rest": 5}}, "ground_state": {"method": "r²SCAN+U", "program": "our DFT code", "energy_above_hull_meV_per_atom": 26, "magnetic_order": "antiferromagnetic"}, "notes_on_the_results": {"notes": ["The remaining notes are on the crystal's structure and ground state.", "The crystal lies 26 meV per atom above another structure of this formula, one from the Materials Project in space group P2_1/c.", "In its magnetic order, a distortion shifts atoms by up to 0.03 Å, which is averaged out in the structure that is given.", "The crystal has moments on Ir, which has no U, and in our tests on such compounds the gap in r²SCAN+U was typically a third of HSE06's."]}, "run_times": {"this_property": ["Our DFT code, r²SCAN+U single point with density of states, 2 runs (20 atoms, 196 k-points, 1,008-point k-mesh for the density of states, spin-polarised): 1.9 to 2.0 min each on 16 vCPUs (AMD EPYC).", "Of these, the runs added for the analysis of the shells (methods run: r²SCAN+U) used 32 vCPU-minutes.", "Of these, the runs added for the analysis of the band edges (methods run: r²SCAN+U) used 31 vCPU-minutes.", "A calculation may also rest on runs that weren't added for it."]}}